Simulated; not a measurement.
{"formula": "Sc4V2Al3C3", "space_group": "C2/c", "property": "Bader charges", "method": {"name": "r²SCAN, with Bader's analysis of the density", "program": "our DFT code", "known_error": "In our tests on over 100 crystals, our DFT code's and VASP's mean charges of an element differed by 0.01 e in the median, and by about 0.3 e at most, in perchlorates, where our DFT code's match a calculation with all the electrons."}, "notes": ["A Bader charge is not an oxidation state: in a salt it's usually smaller, and in an alloy it also counts how the atoms share the space.", "Our own script averages the atoms' charges, and gives any maximum of the density on a bond between two like atoms of a non-metal or metalloid to those atoms.", "Electrons between the atoms, as in an electride, count as an atom's unless the density has a maximum there."], "values": {"mean_charges_e": {"Sc": 1.56, "V": 1.16, "Al": -0.88, "C": -1.98}, "mean_basin_volumes_Å3": {"Sc": 10.7, "V": 10.9, "Al": 24.6, "C": 14.4}}, "structure": {"cell": {"a": 9.522, "b": 5.518, "c": 14.218, "beta": 103.44}, "sites": [["Sc", "8f", 0.1157, 0.0731, 0.0924], ["Sc", "8f", 0.2128, 0.0887, 0.4076], ["V", "8f", 0.0634, 0.412, 0.9284], ["Al", "4e", 0, 0.861, 0.25], ["Al", "8f", 0.1392, 0.4446, 0.2481], ["C", "4c", 0.25, 0.25, 0], ["C", "8f", 0.0749, 0.2752, 0.4999]], "relaxed_in": "r²SCAN", "starting_structure": "a calculated one from the Open Quantum Materials Database"}, "ground_state": {"method": "r²SCAN", "program": "our DFT code", "energy_above_hull_meV_per_atom": 94, "magnetic_order": "none"}, "run_times": {"this_property": ["Our DFT code, r²SCAN single point with Bader charges (24 atoms, 243 k-points): 14 s on 16 vCPUs (AMD EPYC)."]}}